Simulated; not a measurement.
{"formula": "Sr2Al2SiO7", "space_group": "P2_1", "property": "dielectric response", "method": {"name": "r²SCAN perturbation theory, at 0 K", "program": "dft", "known_error": "In our tests against measurements, in r²SCAN, electronic permittivities of main-group and closed-shell compounds were typically 4% too high (65 crystals), and static ones under 20 were 4% off (85, mostly measured at room temperature)."}, "notes": ["The indices and the reflectance, at normal incidence, hold well below the gap and above the vibrations, and the polarisability is by Clausius and Mossotti's relation. A single permittivity is a mean over directions, and the single index and the reflectance follow from the mean electronic permittivity. The principal indices are listed lowest first, and the birefringence is their spread.", "Tensors have x along a and y in the plane of a and b, and a Born tensor is that of the atom at its site's listed position, with a row for each direction of the field. An element's sites are numbered in the structure's order.", "The listed frequencies are harmonic, at Γ and transverse, with each degenerate set given once. Stability away from Γ wasn't calculated.", "The static permittivity is for a cell that keeps its shape, so it leaves out any part from a piezoelectric strain.", "The remaining notes are on the crystal's structure and ground state.", "The gap in r²SCAN is typically 20 to 30% too narrow, by our tests."], "structure": {"cell": {"a": 5.268, "b": 7.836, "c": 7.846, "beta": 89.62}, "sites": [["Sr", "2a", 0.0042, 0, 0.0976], ["Sr", "2a", 0.0164, 0.6779, 0.4224], ["Al", "2a", 0.4669, 0.4763, 0.6074], ["Al", "2a", 0.499, 0.3344, 0.2466], ["Si", "2a", 0.4571, 0.1924, 0.8915], ["O", "2a", 0.2077, 0.9774, 0.388], ["O", "2a", 0.2392, 0.6932, 0.1045], ["O", "2a", 0.3141, 0.6655, 0.6788], ["O", "2a", 0.3186, 0.42, 0.4139], ["O", "2a", 0.3196, 0.2529, 0.0718], ["O", "2a", 0.3274, 0.0066, 0.8467], ["O", "2a", 0.3386, 0.3222, 0.7499]], "relaxed_in": "r²SCAN", "starting_structure": "a calculated one from the Materials Project"}, "values": {"static_permittivity": 7.58, "electronic_permittivity": 2.79, "ionic_permittivity": 4.78, "refractive_index": 1.67, "principal_refractive_indices": [1.671, 1.672, 1.673], "birefringence": 0.002, "reflectance_below_the_gap": 0.063, "electronic_polarisability_Å3_per_formula_unit": 14.5, "static_permittivity_tensor": [[6.6, 0, -0.1], [0, 8.08, 0], [-0.1, 0, 8.04]], "electronic_permittivity_tensor": [[2.79, 0, 0], [0, 2.8, 0], [0, 0, 2.79]], "born_charges_e": [{"site": "Sr1", "mean": 2.44, "tensor": [[2.59, -0.03, 0], [0.03, 2.3, -0.2], [-0.03, -0.2, 2.43]]}, {"site": "Sr2", "mean": 2.42, "tensor": [[2.48, -0.02, -0.02], [-0.02, 2.46, -0.28], [0.01, -0.29, 2.32]]}, {"site": "Al1", "mean": 2.44, "tensor": [[2.49, -0.02, 0.01], [0.01, 2.42, 0.02], [0.01, 0, 2.4]]}, {"site": "Al2", "mean": 2.66, "tensor": [[2.11, -0.04, 0], [0.03, 2.93, -0.01], [0.02, 0, 2.93]]}, {"site": "Si", "mean": 2.94, "tensor": [[2.95, -0.04, 0.03], [0, 2.94, -0.02], [0, -0.01, 2.94]]}, {"site": "O1", "mean": -1.93, "tensor": [[-2.13, 0, -0.04], [0.03, -1.86, -0.11], [-0.01, -0.08, -1.82]]}, {"site": "O2", "mean": -1.79, "tensor": [[-2.21, 0.01, -0.03], [0, -1.56, -0.11], [-0.04, -0.14, -1.59]]}, {"site": "O3", "mean": -1.84, "tensor": [[-1.73, -0.13, -0.09], [-0.06, -2.06, -0.17], [-0.11, -0.15, -1.74]]}, {"site": "O4", "mean": -1.83, "tensor": [[-1.68, 0.14, 0.11], [0.13, -1.76, -0.17], [0.05, -0.22, -2.07]]}, {"site": "O5", "mean": -1.81, "tensor": [[-1.6, -0.08, 0], [-0.1, -1.6, -0.24], [0.07, -0.25, -2.24]]}, {"site": "O6", "mean": -1.8, "tensor": [[-1.55, -0.01, 0.14], [-0.08, -2.25, -0.29], [0.14, -0.25, -1.6]]}, {"site": "O7", "mean": -1.88, "tensor": [[-1.73, 0.1, -0.11], [0.09, -1.95, 0.54], [-0.12, 0.54, -1.97]]}], "infrared_active_frequencies_cm-1": [78, 98, 99, 107, 129, 130, 131, 148, 150, 153, 179, 179, 185, 188, 199, 207, 210, 216, 217, 230, 233, 235, 259, 265, 268, 274, 277, 286, 306, 310, 323, 326, 353, 358, 366, 389, 391, 419, 421, 447, 448, 466, 494, 512, 515, 550, 590, 606, 610, 630, 636, 641, 668, 671, 683, 786, 791, 793, 804, 828, 831, 868, 893, 899, 935, 959, 961, 1002, 1004], "permittivity_that_each_adds": [0.0, 0.02, 0.0, 0.19, 0.45, 0.06, 0.28, 0.13, 0.21, 0.03, 0.0, 0.11, 0.01, 0.39, 0.04, 0.24, 0.15, 0.12, 0.01, 0.0, 0.17, 0.07, 0.02, 0.13, 0.13, 0.02, 0.1, 0.03, 0.01, 0.02, 0.01, 0.0, 0.06, 0.03, 0.0, 0.23, 0.23, 0.09, 0.12, 0.01, 0.04, 0.05, 0.0, 0.0, 0.01, 0.0, 0.01, 0.03, 0.0, 0.01, 0.02, 0.01, 0.03, 0.0, 0.04, 0.1, 0.1, 0.0, 0.1, 0.01, 0.05, 0.04, 0.02, 0.02, 0.02, 0.04, 0.02, 0.01, 0.05], "other_optical_frequencies_cm-1": [], "highest_polar_longitudinal_frequency_cm-1": 1050}, "ground_state": {"method": "r²SCAN", "program": "dft", "energy_above_hull_meV_per_atom": 0, "magnetic_order": "none"}, "notes_on_the_results": {"notes": ["Of the 4.78 that the ions add to the mean permittivity, 0.45 comes from the vibration at 129 cm⁻¹ (kinetic energy 73% Sr and 16% O) and 0.39 from that at 188 cm⁻¹ (70% Sr and 21% O). The lowest vibration that adds 0.1 or more is at 107 cm⁻¹ (76% Sr and 21% O), and adds 0.19. The polar vibrations' mean frequency, weighted by what each adds and taken over inverse squares, is 195 cm⁻¹.", "The lowest optical vibration's kinetic energy is 96% Sr, and the highest one's 64% O and 34% Si."]}, "run_times": {"this_property": ["r²SCAN DFPT Γ-point phonons, permittivity and Born charges with their ground state (24 atoms, 24 k-points, further k-points of its own for the field's response): 76 s on 16 vCPUs (AMD EPYC)."]}}